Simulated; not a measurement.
{"formula": "C18H7F5", "space_group": "C2/c", "property": "refractive index and optical absorption", "method": {"name": "r²SCAN+rVV10 by independent particles, moved to HSE06's gap, without excitons, local fields, phonons or spin–orbit coupling", "program": "dft", "known_error": "In our tests on three crystals of molecules or rare-gas atoms the refractive index was 6 to 9% too high, partly because their relaxed cells are denser than the measured ones."}, "notes": ["Local fields, which are strong in a molecule or a molecular ion, would lower the index most along its bonds, and can halve the birefringence.", "The onsets rest on HSE06's gap, which is too narrow in such crystals, and leave out excitons, which lower a real edge and so take back much of that error, or reverse it. In our two tests, that gap lay 0.3 and 0.4 eV above the measured edge of absorption.", "Coordinates of k are in the reciprocal axes of the conventional cell."], "caution": "The crystal's structure or ground state is in some doubt; see the notes after the results.", "values": {"refractive_index_at_long_wavelengths": 2.07, "electronic_permittivity": 4.27, "refractive_index_at_589_nm": 2.48, "refractive_index_at_589_nm_by_polarisation": {"at 10° from c": 1.58, "nearly perpendicular to the bc plane": 1.99, "along b": 3.47}, "birefringence_at_long_wavelengths": 1.159, "birefringence_at_589_nm": 1.89, "abbe_number": null, "onset_of_direct_absorption_at_1_per_μm_eV": 2.54, "onset_above_band_gap_eV": 0.04, "onset_of_direct_absorption_at_10_per_μm_eV": 2.57, "direct_absorption_at_589_nm_per_μm": 0, "efficiency_of_an_ideal_solar_cell_0.5_μm_thick_by_direct_absorption_percent": 10.5}, "structure": {"cell": {"a": 6.843, "b": 30.453, "c": 6.656, "beta": 102.69}, "sites": [["C", "4e", 0, 0.0022, 0.25], ["C", "4e", 0, 0.0421, 0.25], ["C", "4e", 0, 0.0881, 0.25], ["C", "4e", 0, 0.1803, 0.25], ["C", "4e", 0, 0.7856, 0.25], ["C", "4e", 0, 0.9563, 0.25], ["C", "8f", 0.111, 0.1143, 0.7864], ["C", "8f", 0.172, 0.0705, 0.8059], ["C", "8f", 0.1772, 0.1122, 0.3147], ["C", "8f", 0.178, 0.1576, 0.3144], ["C", "8f", 0.1878, 0.1949, 0.8155], ["C", "8f", 0.2368, 0.1505, 0.8308], ["H", "4e", 0, 0.7499, 0.25], ["H", "8f", 0.1055, 0.3571, 0.1144], ["H", "8f", 0.176, 0.441, 0.1427], ["H", "8f", 0.1873, 0.2825, 0.1403], ["F", "4e", 0, 0.224, 0.25], ["F", "8f", 0.1492, 0.4087, 0.6232], ["F", "8f", 0.1513, 0.3201, 0.6254]], "relaxed_in": "r²SCAN+rVV10", "starting_structure": "a measured one from the Crystallography Open Database"}, "ground_state": {"method": "r²SCAN+rVV10", "program": "dft", "energy_above_hull_meV_per_atom": 405, "magnetic_order": "none"}, "notes_on_the_results": {"notes": ["Every transition is moved up by 0.55 eV, which makes the least direct gap 2.54 eV, as in HSE06. The band gap in HSE06 is 2.50 eV, and without phonons nothing is absorbed between the two.", "The transition across r²SCAN+rVV10's least direct gap, at a point near k = (0.51, 0.7, −0.34), is weak: its Kane energy 2|p|²/m is 0.09 eV, as a mean over polarisations. That is summed over the 2 transitions within about 0.03 eV of the lowest. The first transition at that point whose mean Kane energy is 1 eV or more lies 0.20 eV higher. But absorption is strong just above that gap, so the transition across the least direct gap doesn't describe the edge.", "Some polarisation reaches 1 per μm at 2.54 eV, and at 2.74 eV all of them do, a spread of 0.20 eV. The first polarisation lies nearly perpendicular to the bc plane and the last at 13° from c, 85° apart.", "Up to 10 eV, the mean ε₂, smoothed by 0.1 eV, has 8 peaks, of which the lowest in energy and the most prominent are 9.7 at 2.7 eV, 7.4 at 3.8 eV, 2.9 at 5.3 eV and 3.4 at 7.5 eV.", "The mean index rises by 1.4271 from 656 to 486 nm, for an Abbe number of 1.0, which doesn't count, since the crystal absorbs at or near those wavelengths.", "Sunlight (AM1.5G) offers 6.2 mA/cm² above the band gap of 2.50 eV, of which a film 500 nm thick on a mirror, with no reflection at its front, absorbs 5.2. With only the radiative loss of a perfect absorber with that gap, a film's efficiency would be 10.5%.", "The remaining notes are on the crystal's structure and ground state.", "Its volume ends 5% smaller than in the measured structure from which it began. The calculation leaves out thermal and zero-point expansion.", "In our tests on crystals of molecules, so narrow a gap in r²SCAN+rVV10 was typically 25 to 40% narrower than HSE06's, which may itself be too narrow."]}, "run_times": {"this_property": ["HSE06 single point with band energies (60 atoms, 15 k-points, bands at 7 k-points): 46 s on 32 vCPUs (Intel Xeon).", "r²SCAN+rVV10 single point with independent-particle optics (60 atoms, 32 k-points, 270 bands, k·p interpolation between the k-points): 2.0 min on 16 vCPUs (Intel Xeon).", "r²SCAN+rVV10 single point with independent-particle optics (60 atoms, 32 k-points, 1 k-point for the optics, 80 empty bands): 48 s on 16 vCPUs (Intel Xeon).", "Together these used 69 vCPU-minutes."]}}